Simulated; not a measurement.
{"material": "amorphous Ti₅₅La₂₁Hf₁₄Si₁₀ oxide", "family": "optical oxide films and glasses", "design": {"base": "Ti", "second": "La", "second_percent": 21, "third": "Hf", "third_percent": 14, "fourth": "Si", "fourth_percent": 10}, "nominal_atomic_percent": {"Hf": 4.84, "La": 7.25, "O": 65.46, "Si": 3.45, "Ti": 19.0}, "method": "One cell of this glass, which learned potentials quenched from the melt and DFT then relaxed. One cell's values scatter about the glass's. Springs kept the hot anions from pairing. So fast a quench leaves more disorder than a real glass has, and the composition may really crystallise or unmix. VASP then calculated the cells in r²SCAN+rVV10 at one k-point, without spin. A cell counts as relaxed if no force is over 0.15 eV/Å. A learned potential proposes how the ions follow a strain or a field, and directions in which it slides are pinned. That can leave one cell's modulus a fifth too high. The moduli are Voigt's averages, an upper bound. Neighbours are counted within 1.32 times the cation's usual distance to its three nearest anions, and their means are over the cations. The mean bond length averages each kind of bond's median. The formation energy is from the elements' crystals and molecules, whose runs had their own cutoff and k-meshes, with no correction. The electrons' responses are plain r²SCAN's. The spectrum is of independent electrons on a finer mesh, with the empty bands raised by HSE06's shift. Tauc's line is fitted where α is 30,000 to 200,000 per cm, and no gap is given where it ends well below the cells' lowest transitions. The index is at 633 nm, from ε∞ in a finite field, with that spectrum's dispersion.", "check_against_measurements": {"summary": "Against measurements on dense films and bulk glasses of oxides and oxynitrides, this method's mean error, and its root-mean-square error in a change, were: density 1% low and 5% (45 cases); Young's modulus 18% low and 21% (29 cases); index 1% high and 3% (34 cases); dielectric constant κ 3% low and 37% (76 cases); Tauc gap 13% low and 23% (31 cases, and 1 with no value). Over amorphous materials of all sorts, they were 1% high and 2% for 50 bond lengths, and 1% high and 13% for 53 coordination numbers. No formation energy or thermal conductivity was compared.", "properties": {"density": {"bar": "met", "least_change_taken_as_resolved": "12%"}, "Young's modulus": {"bar": "missed, with an error in a change of 21% (23% among films), against a bar of 11% and 64% for predicting no change", "least_change_taken_as_resolved": "26%"}, "refractive index": {"bar": "missed, with an error in a change of 4.1% among films, against a bar of 3.5% and 19% for predicting no change", "least_change_taken_as_resolved": "7%"}, "dielectric constant κ": {"bar": "missed, with an error in a change of 37% (45% among films), against a bar of 15% and 90% for predicting no change", "least_change_taken_as_resolved": "57%"}, "Tauc gap": {"bar": "missed, with an error in a change of 23%, against a bar of 9% and 39% for predicting no change", "least_change_taken_as_resolved": "26%"}, "mean bond length": {"bar": "missed, with an error in a change of 2.7% among films, against a bar of 2% and 22% for predicting no change", "least_change_taken_as_resolved": "4%"}, "mean coordination number": {"bar": "missed, with an error in a change of 13% (15% among films), against a bar of 10% and 69% for predicting no change", "least_change_taken_as_resolved": "17%"}}}, "atoms_in_the_cell": {"Hf": 5, "La": 6, "O": 65, "Si": 4, "Ti": 19}, "density_g_per_cm3": 4.995, "youngs_modulus_gpa": 122.399, "mean_coordination": 5.735, "mean_bond_length_angstrom": 2.067, "formation_energy_ev_per_atom": -3.457, "bulk_modulus_gpa": 106.826, "shear_modulus_gpa": 46.751, "failures": [], "structure_from_the_learned_potential": {"cubic_cell_side_angstrom": 10.8, "positions_angstrom": {"Hf": [[0.615, 9.918, 3.921], [1.648, 9.898, 9.116], [8.584, 3.476, 7.606], [0.815, 6.703, 9.348], [6.37, 4.562, 4.808]], "La": [[4.685, 10.161, 3.798], [10.324, 8.352, 1.177], [10.067, 4.191, 4.121], [9.241, 10.782, 6.609], [2.125, 3.708, 0.265], [7.187, 0.566, 10.149]], "O": [[4.135, 3.455, 9.415], [10.012, 6.45, 5.402], [9.222, 4.582, 1.939], [5.517, 0.679, 8.368], [0.542, 0.599, 10.254], [4.187, 6.801, 7.541], [4.129, 7.901, 10.257], [3.299, 10.36, 10.098], [4.715, 8.83, 5.782], [3.354, 9.09, 1.686], [6.082, 4.341, 2.785], [7.873, 4.743, 6.248], [1.322, 8.174, 2.998], [8.331, 7.123, 1.561], [8.719, 1.372, 1.666], [5.868, 8.891, 8.155], [5.541, 5.498, 9.192], [4.262, 4.295, 1.16], [5.991, 2.314, 0.408], [0.358, 10.64, 2.044], [4.259, 5.217, 4.392], [7.432, 4.63, 0.25], [5.606, 9.789, 0.57], [6.779, 3.005, 8.659], [3.32, 1.839, 1.158], [0.202, 5.466, 0.133], [6.822, 9.048, 2.954], [0.114, 9.028, 5.694], [8.075, 0.099, 4.315], [1.108, 2.942, 8.636], [3.039, 4.428, 6.942], [2.552, 2.103, 6.184], [7.64, 1.808, 6.578], [0.51, 2.678, 2.292], [5.23, 3.313, 5.996], [2.317, 7.087, 5.589], [10.374, 2.758, 10.613], [1.046, 8.227, 7.958], [9.332, 1.709, 8.573], [7.921, 2.978, 4.108], [5.901, 1.243, 2.83], [8.222, 7.137, 7.524], [9.546, 9.03, 3.312], [0.628, 0.499, 7.836], [2.855, 6.322, 1.838], [0.665, 5.697, 7.51], [5.26, 0.511, 5.9], [2.475, 10.418, 4.626], [1.341, 8.372, 10.447], [8.257, 9.474, 0.484], [9.188, 4.656, 9.045], [5.85, 6.681, 1.756], [9.748, 7.502, 9.764], [4.017, 7.686, 3.634], [7.969, 8.572, 5.354], [1.502, 4.166, 5.024], [7.947, 5.748, 3.907], [8.466, 9.885, 8.583], [10.274, 3.329, 6.454], [2.931, 10.236, 7.445], [6.09, 6.454, 5.548], [6.865, 7.563, 10.118], [2.511, 5.573, 9.574], [0.22, 0.757, 5.129], [3.776, 2.717, 3.623]], "Si": [[8.093, 9.29, 3.921], [0.081, 1.723, 9.098], [2.805, 7.773, 2.543], [4.081, 9.337, 0.233]], "Ti": [[10.584, 1.431, 1.339], [5.29, 7.376, 9.001], [4.692, 2.534, 1.896], [3.82, 4.993, 8.469], [8.259, 8.143, 9.01], [4.558, 5.643, 2.439], [4.777, 10.087, 7.252], [3.295, 3.592, 5.078], [6.988, 8.34, 1.108], [1.807, 0.545, 6.164], [7.652, 1.511, 3.169], [9.484, 4.419, 0.013], [7.58, 5.466, 2.047], [0.723, 7.368, 6.252], [8.196, 6.717, 5.765], [5.926, 1.9, 7.005], [4.262, 7.078, 5.607], [5.952, 3.808, 10.097], [1.138, 3.991, 6.972]]}}, "structure_relaxed_by_dft": {"cubic_cell_side_angstrom": 10.799, "positions_angstrom": {"Hf": [[0.625, 9.913, 3.915], [1.654, 9.904, 9.106], [8.57, 3.471, 7.608], [0.823, 6.711, 9.349], [6.378, 4.551, 4.813]], "La": [[4.689, 10.132, 3.77], [10.309, 8.395, 1.166], [10.069, 4.238, 4.126], [9.256, 0.0, 6.616], [2.143, 3.729, 0.264], [7.166, 0.559, 10.132]], "O": [[4.138, 3.446, 9.409], [10.005, 6.458, 5.411], [9.232, 4.605, 1.932], [5.502, 0.665, 8.353], [0.544, 0.596, 10.253], [4.233, 6.759, 7.512], [4.109, 7.902, 10.227], [3.29, 10.372, 10.105], [4.711, 8.815, 5.757], [3.325, 9.062, 1.684], [6.081, 4.363, 2.784], [7.869, 4.743, 6.249], [1.293, 8.136, 3.002], [8.33, 7.132, 1.556], [8.722, 1.391, 1.668], [5.838, 8.886, 8.149], [5.541, 5.492, 9.214], [4.282, 4.293, 1.147], [6.004, 2.316, 0.419], [0.357, 10.647, 2.046], [4.262, 5.222, 4.418], [7.437, 4.635, 0.259], [5.582, 9.768, 0.6], [6.783, 2.996, 8.682], [3.328, 1.839, 1.169], [0.219, 5.459, 0.12], [6.829, 9.037, 2.974], [0.126, 9.038, 5.704], [8.081, 0.12, 4.322], [1.114, 2.951, 8.632], [3.019, 4.416, 6.948], [2.599, 2.075, 6.161], [7.633, 1.804, 6.583], [0.503, 2.699, 2.298], [5.234, 3.318, 6.011], [2.321, 7.076, 5.601], [10.389, 2.76, 10.607], [1.054, 8.226, 7.956], [9.334, 1.715, 8.573], [7.909, 3.003, 4.107], [5.906, 1.233, 2.837], [8.173, 7.109, 7.538], [9.55, 9.042, 3.324], [0.636, 0.511, 7.834], [2.834, 6.275, 1.828], [0.645, 5.707, 7.519], [5.27, 0.5, 5.881], [2.486, 10.394, 4.619], [1.335, 8.382, 10.445], [8.24, 9.501, 0.501], [9.182, 4.65, 9.046], [5.837, 6.697, 1.748], [9.744, 7.491, 9.762], [4.001, 7.642, 3.611], [7.984, 8.59, 5.382], [1.497, 4.157, 5.031], [7.952, 5.755, 3.903], [8.447, 9.87, 8.572], [10.263, 3.336, 6.456], [2.93, 10.216, 7.435], [6.117, 6.464, 5.521], [6.856, 7.575, 10.122], [2.526, 5.585, 9.555], [0.238, 0.75, 5.117], [3.796, 2.746, 3.619]], "Si": [[8.098, 9.304, 3.942], [0.089, 1.727, 9.099], [2.775, 7.735, 2.53], [4.058, 9.325, 0.235]], "Ti": [[10.585, 1.445, 1.343], [5.295, 7.364, 8.998], [4.704, 2.538, 1.897], [3.826, 4.982, 8.459], [8.254, 8.127, 9.01], [4.567, 5.651, 2.448], [4.769, 10.071, 7.228], [3.292, 3.591, 5.082], [6.982, 8.352, 1.116], [1.821, 0.534, 6.151], [7.653, 1.525, 3.171], [9.495, 4.422, 0.011], [7.588, 5.476, 2.045], [0.719, 7.371, 6.253], [8.171, 6.723, 5.768], [5.913, 1.881, 6.994], [4.267, 7.054, 5.592], [5.951, 3.809, 10.106], [1.117, 4.008, 6.982]]}}, "run_times": ["melt and quench on the learned potential PET-MAD-S 1.6 (with VASP's single points, to correct its pressure), 6 runs (99 to 101 atoms): 4,674 to 10,181 s each on 4 vCPUs (AMD EPYC, Intel Xeon).", "r²SCAN+rVV10 relaxation in VASP, 6 runs (99 to 101 atoms): 490 to 1,591 s each on 16 vCPUs (AMD EPYC, Intel Xeon).", "r²SCAN response to a field in VASP, 4 runs (99 to 101 atoms): 1,592 to 3,522 s each on 16 vCPUs (AMD EPYC, Intel Xeon).", "r²SCAN+rVV10 force constants in VASP, 4 runs (99 to 101 atoms): 937 to 5,832 s each on 16 vCPUs (AMD EPYC, Intel Xeon).", "r²SCAN+rVV10 elastic constants in VASP, 6 runs (99 to 101 atoms): 1,558 to 4,914 s each on 16 vCPUs (AMD EPYC).", "HSE06 levels in VASP, 4 runs (99 to 101 atoms): 293 to 477 s each on 16 vCPUs (AMD EPYC, Intel Xeon).", "r²SCAN optical spectrum in VASP, 4 runs (99 to 101 atoms): 846 to 1,413 s each on 16 vCPUs (AMD EPYC, Intel Xeon)."]}